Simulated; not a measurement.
{"formula": "Rb2Ba3Cu2Sb2S10", "space_group": "C2/m", "property": "Seebeck coefficient against doping and temperature", "of": {"carriers": "holes"}, "method": {"name": "Boltzmann equation at a constant relaxation time, on r²SCAN's bands with spin–orbit coupling and without rVV10", "program": "The DFT code and BoltzTraP2 26.3.1", "known_error": "In our only tests with gaps over 1 eV in r²SCAN, on three oxides and TiCoSb, whose gaps reach 2.2 eV, it fell short of all 14 measured coefficients, typically by a third. Our checks add no k-points between the lines that a note describes, so a value can occasionally be off by several times what they show, above all where many bands cross near an edge, as in a supercell."}, "notes": ["Each mass is that of one parabolic band with as many holes and the same conductivity or Seebeck coefficient.", "The values without an axis are for grains of all orientations side by side. In so low a symmetry the axes are the conductivity's principal ones, which are found anew at each doping and temperature.", "While one sign of carrier conducts, the coefficient depends on how the relaxation time changes with energy, and not on its length. The second set of values has scattering in proportion to the density of states, which in doped crystals missed measurements by more, nearly always falling short, and sometimes had the wrong sign.", "The highest power factor is sought among the dopings of 10¹⁷ to 10²¹ per cm³ that give the coefficient the carriers' own sign, and leave the Fermi level within 0.5 eV of the gap.", "Doping only moves the Fermi level in the static crystal's bands, which is crude at 10²¹ per cm³. Phonon drag and polarons are left out, and whether the crystal can be so doped or so heated isn't calculated.", "The remaining notes are on the crystal's structure and ground state.", "r²SCAN+rVV10 puts Cu's and Ag's filled d levels too high, so such a compound's gap is typically 0.6 to 1.1 eV too narrow, and can close."], "caution": "Some of these results are doubtful; see the notes after them.", "structure": {"cell": {"a": 15.878, "b": 7.344, "c": 9.257, "beta": 116}, "sites": [["Rb", "4i", 0.2895, 0, 0.066], ["Ba", "2a", 0, 0, 0], ["Ba", "4i", 0.1664, 0, 0.5098], ["Cu", "4h", 0, 0.2927, 0.5], ["Sb", "4i", 0.4331, 0, 0.7814], ["S", "4i", 0.3825, 0, 0.4919], ["S", "8j", 0.0653, 0.1464, 0.738], ["S", "8j", 0.1698, 0.2551, 0.2198]], "relaxed_in": "r²SCAN+rVV10", "starting_structure": "a calculated one from the Open Quantum Materials Database"}, "values": {"net_doping_per_cm3": [1e+18, 1e+19, 1e+20, 1e+21], "seebeck_coefficient_microvolt_per_K": {"300 K": [666, 468, 269, 74], "600 K": [712, 514, 315, 113], "900 K": [729, 544, 345, 146]}, "seebeck_coefficient_with_scattering_by_density_of_states_microvolt_per_K": {"300 K": [657, 459, 262, 88], "600 K": [714, 515, 317, 115], "900 K": [720, 538, 340, 136]}, "seebeck_coefficient_by_axis_microvolt_per_K": {"best conducting": {"300 K": [677, 478, 280, 86], "600 K": [721, 522, 323, 118], "900 K": [734, 546, 347, 144]}, "second": {"300 K": [642, 444, 245, 46], "600 K": [689, 491, 292, 91], "900 K": [720, 533, 335, 145]}, "third": {"300 K": [647, 448, 247, 20], "600 K": [689, 491, 292, 104], "900 K": [701, 545, 348, 168]}}, "conductivity_over_relaxation_time_1e18_per_ohm_m_s": {"300 K": [0.0089, 0.089, 0.87, 7.0], "600 K": [0.0069, 0.069, 0.68, 5.7], "900 K": [0.0055, 0.054, 0.54, 4.6]}, "conductivity_over_relaxation_time_by_axis_1e18_per_ohm_m_s": {"best conducting": {"300 K": [0.018, 0.18, 1.8, 16], "600 K": [0.015, 0.15, 1.5, 13], "900 K": [0.012, 0.12, 1.2, 11]}, "second": {"300 K": [0.006, 0.06, 0.58, 3.6], "600 K": [0.0038, 0.038, 0.37, 2.7], "900 K": [0.0028, 0.028, 0.27, 2.2]}, "third": {"300 K": [0.0027, 0.027, 0.26, 1.5], "600 K": [0.0017, 0.017, 0.16, 1.1], "900 K": [0.0013, 0.013, 0.12, 1.0]}}, "undoped_seebeck_coefficient_microvolt_per_K": {"900 K": -326}, "undoped_seebeck_coefficient_with_scattering_by_density_of_states_microvolt_per_K": {"900 K": -424}, "undoped_seebeck_coefficient_by_axis_microvolt_per_K": {"best conducting": {"900 K": -224}, "second": {"900 K": -708}, "third": {"900 K": -251}}, "undoped_conductivity_over_relaxation_time_1e18_per_ohm_m_s": {"900 K": 0.00095}, "undoped_conductivity_over_relaxation_time_by_axis_1e18_per_ohm_m_s": {"best conducting": {"900 K": 0.0018}, "second": {"900 K": 0.00058}, "third": {"900 K": 0.00041}}, "undoped_carriers_of_each_sign_per_cm3": {"900 K": 5.7e+16}, "fermi_level_below_the_valence_band_top_eV": {"300 K": [-0.15, -0.09, -0.03, 0.07], "600 K": [-0.34, -0.22, -0.1, 0.05], "900 K": [-0.55, -0.37, -0.19, 0.02]}, "conductivity_mass_in_electron_masses": {"300 K": [3.2, 3.2, 3.2, 4.0], "600 K": [4.1, 4.1, 4.2, 5.0], "900 K": [5.2, 5.2, 5.3, 6.1]}, "seebeck_mass_in_electron_masses": {"300 K": [3.8, 3.8, 3.7, 2.6], "600 K": [2.7, 2.7, 2.7, 2.1], "900 K": [2.3, 2.3, 2.3, 2.0]}, "highest_power_factor_over_relaxation_time_1e10_W_per_m_K2_s": {"300 K": 7.7, "600 K": 9.6, "900 K": 11}, "doping_at_that_power_factor_per_cm3": {"300 K": 3e+20, "600 K": 4e+20, "900 K": 6e+20}, "seebeck_coefficient_at_that_power_factor_microvolt_per_K": {"300 K": 181, "600 K": 191, "900 K": 192}, "gap_of_these_bands_eV": 1.51}, "ground_state": {"method": "r²SCAN+rVV10", "program": "dft", "energy_above_hull_meV_per_atom": 0, "magnetic_order": "none"}, "notes_on_the_results": {"notes": ["The undoped crystal's own electrons and holes change the coefficient by 10 μV/K or more up to 10¹⁸ per cm³ at 900 K, and the second set's often at heavier doping and lower temperature too. Those values hang on the gap, and on giving electrons and holes the same relaxation time. r²SCAN usually makes a gap too narrow.", "The bands have a gap of 1.51 eV, against a gap of 1.52 eV without spin–orbit coupling.", "Within 0.3 eV of their top, the valence bands have maxima at the zone-boundary point k = (0.5, 0.5, −0.5) (one valley) and at the zone-boundary point k = (0.5, 0.5, 0) (one valley, 0.25 eV lower). Here k is in the reciprocal axes of the conventional cell. Valleys with a barrier of under 15 meV between them count as one. Where two bands cross, the interpolation can make the crossing look like a valley.", "The sums count the calculated bands' states within 1.2 eV of the band edges, with BoltzTraP2's limit on the Fermi function's argument (fd._FD_XMAX) set to 60. For the second set, our script finds the mean squared velocity at each energy in bins of 0.005 meV, on up to eight randomly shifted k-meshes.", "BoltzTraP2 interpolated the bands from 1,612 k-points that symmetry leaves distinct, and misses further points near the edges by about 1 meV. The crystal's lattice planes lie up to 8.3 Å apart, so each k-point near a band edge was put on a line of 16 across the zone, at right angles to those planes. As a check, the sums were repeated with lines of half as many, and with a Fourier series that is smoother from one line to the next, each time with other random shifts. That changes the given tables of Seebeck coefficients and conductivities by 1% or less, with a coefficient's size taken as at least 86 μV/K and at most 500.", "The undoped values hang on the gap, and the coefficient above all on the assumption that electrons and holes have the same relaxation time. At 900 K they hold only for a perfect crystal, since a real one's defects can outnumber so few carriers. At 300 and 600 K so few carriers cross the gap that they aren't given."]}, "run_times": {"this_property": ["r²SCAN single point (19 atoms, 3×3×3 k-mesh): 17 s on 4 vCPUs (AMD EPYC).", "r²SCAN single point (19 atoms, 100 k-points): 13 s on 16 vCPUs (AMD EPYC).", "r²SCAN single point with band energies, 3 runs (19 atoms, 3×3×3 k-mesh): from 11 s (bands at 17 k-points) to 17 s (bands at 60 k-points) on 16 vCPUs (AMD EPYC), summing to 43 s.", "r²SCAN+SOC single point with band energies, 2 runs (19 atoms, 3×3×3 k-mesh): 26 s (bands at 31 k-points) and 1.8 min (bands at 190 k-points) on 16 vCPUs (AMD EPYC).", "r²SCAN+SOC single point with band energies, 7 runs (19 atoms, 3×3×3 k-mesh): from 2.4 min (bands at 204 k-points) to 3.6 min (bands at 205 k-points) on 16 vCPUs (Intel Xeon), summing to 20 min.", "BoltzTraP2, band interpolation and Boltzmann transport, 3 runs (19 atoms, 12 bands): from 10 s (812 irreducible k-points) to 18 s (1,612 irreducible k-points) on 4 vCPUs, summing to 43 s.", "BoltzTraP2, band interpolation and search for valleys (19 atoms, 12 bands, 185 irreducible k-points): 2 s on 4 vCPUs (AMD EPYC).", "Together these used 6.2 vCPU-hours."]}}